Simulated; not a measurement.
{"formula": "RbTaTeO6", "space_group": "P-31c", "property": "relaxed structure and formation energy", "method": {"name": "r²SCAN", "program": "dft", "known_error": "On oxides and halides in our tests, it missed measured formation enthalpies by 0.07 eV per atom and volumes by 1% on average. Its competing phases and elements may have used any of our builds. Put on one zero, their energies agreed within 0.13 meV per atom in nine of ten, but about one magnetic run in fifty ended in another state."}, "notes": ["A learned potential took the relaxation's first steps, and DFT finished it. No distortion of lower symmetry was looked for, except any that an order of spins or orbitals brings, so the crystal may be unstable against one.", "The values with spin–orbit coupling rest on a further run, with no atom moved. All the others leave it out.", "The hull is built from a list of measured and predicted phases of these elements, in the same method. Most of those were relaxed by a learned potential and then loosely by DFT, which in a few left the potential's cell as it was.", "In our tests the cohesive energies of 22 transition metals missed by 0.4 eV per atom on average, and a compound carries its elements' errors in proportion.", "The formation energy is relative to bcc Rb, bcc Ta, trigonal Te and O₂ molecules.", "The gap in r²SCAN is typically 20 to 30% too narrow, by our tests."], "structure": {"cell": {"a": 5.308, "c": 12.531}, "sites": [["Rb", "2b", 0, 0, 0], ["Ta", "2c", "1/3", "2/3", 0.25], ["Te", "2d", "2/3", "1/3", 0.25], ["O", "12i", 0.0087, 0.3978, 0.6626]], "relaxed_in": "r²SCAN", "before_relaxation": {"source": "a calculated one from the Alexandria database", "space_group": "P-31c", "cell": {"a": 5.372, "c": 12.72}, "sites": [["Rb", "2b", 0, 0, 0], ["Ta", "2c", "1/3", "2/3", 0.25], ["Te", "2d", "2/3", "1/3", 0.25], ["O", "12i", 0.0072, 0.3983, 0.6626]]}}, "values": {"formation_energy_eV_per_atom": -2.061, "energy_above_hull_meV_per_atom": 87, "cohesive_energy_eV_per_atom": 5.17, "band_gap_eV": 2.95, "gap_is_direct": false, "least_direct_gap_eV": 2.99, "density_g_per_cm3": 5.32, "volume_Å3_per_atom": 16.99, "magnetic_order": "none", "formation_energy_with_spin_orbit_eV_per_atom": -2.052, "band_gap_with_spin_orbit_eV": 2.95, "least_direct_gap_with_spin_orbit_eV": 2.98, "dimensions_of_bonding": 3, "is_polar": false, "nearest_neighbours_Å": {"Te–O": 1.94, "Ta–O": 2.0, "Rb–O": 2.92}, "neighbours": {"Rb": "6 O at 2.92 Å [RbO₆ octahedron, angles 77 to 103°]", "Ta": "6 O at 2.00 Å [TaO₆ octahedron, angles 76 to 101°]", "Te": "6 O at 1.94 Å [TeO₆ octahedron, angles 79 to 101°]", "O": "1 Te at 1.94 Å, 1 Ta at 2.00 Å (Te–O–Ta 102°) and 1 Rb at 2.92 Å"}, "lowest_mixture_of_other_formulas": [{"formula": "Rb2TaTe3O12", "space_group": "R-3m", "share_of_atoms": 0.667, "formation_energy_eV_per_atom": -1.691, "structure_is_from": "Alexandria"}, {"formula": "Rb3Ta5O14", "space_group": "Pnma", "share_of_atoms": 0.244, "formation_energy_eV_per_atom": -2.962, "structure_is_from": "the Materials Project"}, {"formula": "RbTa5O13", "space_group": "Pbcm", "share_of_atoms": 0.07, "formation_energy_eV_per_atom": -3.065, "structure_is_by_analogy": true}, {"formula": "O2", "space_group": "C2/m", "share_of_atoms": 0.018, "formation_energy_eV_per_atom": -0.028, "structure_is_from": "the Materials Project"}], "energy_above_that_mixture_meV_per_atom": 7}, "notes_on_the_results": {"notes": ["Through its 6 O, Ta shares edges with 3 Te. Through its 6 O, Te shares edges with 3 Ta. That count leaves out Rb.", "The crystal lies 87 meV per atom above another structure of this formula, one built by analogy with a form of RbTaWO₆, in space group Imma. That structure has a formation energy of −2.148 eV per atom and 15.1 Å³ per atom, and is listed with 18 atoms in its primitive cell. On its own mesh of k-points, that structure's gap is 3.1 eV in r²SCAN.", "The relaxed crystal is itself among the listed phases, one from Alexandria.", "No moments survive from a start with parallel spins.", "The band gap is indirect, from M to Γ. The least direct gap lies at Γ."]}, "run_times": {"relaxation_and_ground_state": ["The learned potential PET-MAD, first guess at the structure, which DFT may not use (18 atoms): 18 s on 4 vCPUs (Intel Xeon).", "r²SCAN single point, 3 runs (18 atoms): from 9 s (32 k-points) to 15 s (147 k-points) on 4 vCPUs, summing to 36 s.", "r²SCAN relaxation (18 atoms, 48 k-points, 4 steps): 11 s on 4 vCPUs (Intel Xeon 6975P-C).", "r²SCAN single point with band energies, 2 runs (18 atoms, 48 k-points): 15 s (bands at 36 k-points) and 28 s (bands at 9 k-points) on 4 vCPUs (Intel Xeon).", "r²SCAN+SOC single point with band energies (18 atoms, 32 k-points, bands at 8 k-points): 22 s on 4 vCPUs (Intel Xeon 6975P-C).", "Together these used 8.7 vCPU-minutes."]}}